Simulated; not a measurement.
{"formula": "BaTa2O6", "space_group": "P4/mmm", "property": "lattice thermal conductivity", "of": {"temperature_K": 300}, "method": {"name": "harmonic phonons by finite displacements in r²SCAN", "program": "Our DFT code for the forces and phonopy 4.13 for the interpolation, with our own scripts for the force constants and sums", "known_error": "In our tests of r²SCAN, 11 of 136 crystals with a measured structure had an imaginary mode, and in 7 crystals whose lowest mode was at 20i to 73i cm⁻¹, VASP's lay within 9 cm⁻¹ of it."}, "notes": ["Wavevectors q are in the reciprocal axes of the conventional cell.", "The values leave out spin–orbit coupling.", "The remaining notes are on the crystal's structure and ground state.", "The gap in r²SCAN is typically 20 to 30% too narrow, by our tests."], "structure": {"cell": {"a": 3.966, "c": 8.086}, "sites": [["Ba", "1a", 0, 0, 0], ["Ta", "2h", 0.5, 0.5, 0.265], ["O", "1c", 0.5, 0.5, 0], ["O", "1d", 0.5, 0.5, 0.5], ["O", "4i", 0, 0.5, 0.243]], "relaxed_in": "r²SCAN", "starting_structure": "a calculated one from the Open Quantum Materials Database"}, "values": {"conductivity_W_per_m_K": null}, "ground_state": {"method": "r²SCAN", "program": "our DFT code", "energy_above_hull_meV_per_atom": 56, "magnetic_order": "none"}, "notes_on_the_results": {"notes": ["No conductivity was calculated, since the Boltzmann equation needs every phonon to be real.", "There are imaginary modes at 5 of the 12 wavevectors that were calculated. The lowest calculated mode is 43i cm⁻¹ at q = (1/4, 1/4, 0). It has 93% of its kinetic energy on Ta, and moves the atoms mostly along c. So the crystal would distort at 0 K, unless zero-point motion prevents it. Heat can make such a structure stable, which harmonic phonons can't show.", "The remaining notes are on the crystal's structure and ground state.", "The crystal lies 56 meV per atom above another structure of this formula, one built by analogy with a form of BaNb₂O₆, in space group Pbam."]}, "run_times": {"this_property": ["Our DFT code, r²SCAN single point, 32 runs: from 8 s (9 atoms, 128 k-points) to 31 s (18 atoms, 64 k-points) on 4 vCPUs (AMD EPYC), summing to 11 min.", "Our DFT code, r²SCAN single point, 26 runs (36 atoms, 32 k-points): 16 to 25 s each on 16 vCPUs, summing to 8.8 min.", "Our DFT code, r²SCAN DFPT permittivity and Born charges with their ground state (9 atoms, 64 k-points, further k-points of its own for the field's response): 20 s on 4 vCPUs (AMD EPYC).", "phonopy, phonon spectrum and thermal properties from given force constants (9 atoms): 2 s on 4 vCPUs (Intel Xeon).", "phonopy, phonon density of states from given force constants (9 atoms): 2 s on 4 vCPUs (Intel Xeon).", "Together these used 3.1 vCPU-hours."]}}